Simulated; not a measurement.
{"formula": "InNbO4", "space_group": "P2/c", "property": "point defect", "of": {"defect": "interstitial H"}, "method": {"name": "DD-RSH-CAM supercell at one k-point, with the atoms relaxed from where r²SCAN left them after a search in PBEsol, and corrected for its size, with r²SCAN's changes of energy in a larger supercell of 240 atoms", "program": "VASP 6.6.1, with our DFT code for the band gap and the permittivities, and pydefect 0.10.1 for the correction", "known_error": "This sort of defect wasn't checked systematically, but donors' levels deeper than 0.1 eV were 0.4 eV from measured ones on average, and anion vacancies' 0.2 eV; those tests had no larger supercell and no relaxation in the hybrid."}, "notes": ["Charges from +1 to −3 were calculated, in a supercell of 96 atoms whose images lie 11.3 Å apart. There, at one mean-value k-point, away from Γ, VASP relaxed 25 defect structures with PBEsol, and then, with r²SCAN, the best at each charge that the defect held. A relaxation stops, often at its first step in the second functional, once it is predicted to gain under 4 meV more in the first or 8 meV in the second, and that gain is counted. One that runs out of steps may have up to 50 meV left. The size correction (after Kumagai and Oba) uses a static permittivity of 16 to 26 by axis.", "A charge more negative than −1 would be unusual for this defect, and isn't counted. Its last electrons may be trapped on the host's atoms beside it.", "Only its likeliest places were calculated, so a lower one may have been missed. Only the nearest neighbours are listed, so longer bonds may be left out.", "The remaining notes are on the crystal's structure and ground state.", "In a wide-gap oxide of Ti, V, Nb, Ta, Mo or W, the gap in r²SCAN is typically 0 to 15% below the measured edge of absorption, by our tests."], "caution": "Some of these results are doubtful; see the notes after them.", "values": {"host_band_gap_eV": 5.95, "stable_charges": [1, 0], "further_charges_may_be_stable": true, "transition_levels": [{"charges": "+1/0", "above_valence_band_eV": 4.84, "below_conduction_band_eV": 1.11}], "capture_of_a_carrier": {"charge_before": 0, "captures": "hole", "zero_phonon_line_eV": 4.84, "relaxation_energy_eV": 1.06, "mean_phonon_energy_meV": 86, "huang_rhys_factor": 12.3, "classical_barrier_to_nonradiative_capture_eV": 3.38, "emission_peak_if_radiative_eV": 3.78, "emission_width_at_300_K_eV": 0.74}}, "structure": {"cell": {"a": 4.858, "b": 5.798, "c": 5.153, "beta": 91.02}, "sites": [["In", "2e", 0, 0.1811, 0.25], ["Nb", "2f", 0.5, 0.6782, 0.25], ["O", "4g", 0.2403, 0.1188, 0.5985], ["O", "4g", 0.2851, 0.3974, 0.0615]], "relaxed_in": "r²SCAN", "starting_structure": "a measured one from the Crystallography Open Database"}, "ground_state": {"method": "r²SCAN", "program": "our DFT code", "energy_above_hull_meV_per_atom": 0, "magnetic_order": "none"}, "notes_on_the_results": {"notes": ["VASP then relaxed the perfect cell and five of the defect's structures in DD-RSH-CAM, on the same lattice. The perfect cell's atoms moved by up to 0.03 Å, which gained 0.33 eV, and the defect's structures were given the same moves beforehand. The valence-band top is the perfect cell's highest level, moved by r²SCAN's step from its k-point to the true top. The gap of 5.95 eV is DD-RSH-CAM's by our DFT code on r²SCAN's structure, plus the 0.10 eV by which relaxing widened it at the cell's k-point. DD-RSH-CAM's share of exact exchange falls from 100% at short range to 21% at long range, which is the inverse of the crystal's electronic permittivity, and is half way between at 0.3 Å. Where a band edge is made of d levels whose shell isn't full, DD-RSH-CAM's gap can be far too wide: by 1 to 3 eV in the monoxides from MnO to NiO (Liu et al., 2020, J. Phys.: Condens. Matter 32, 015502). In our tests it is 0.7 eV too wide in TiO₂, whose shell is empty, and in LiCoO₂, whose cobalt has no moment, it is 6.5 eV where HSE06 gives 4.2.", "With r²SCAN, VASP also relaxed the states that are stable or nearly so in a larger supercell, of 240 atoms whose images lie 15.5 Å apart, and corrected them likewise. That changed their energies by 0.00 eV at +1, −0.01 eV at 0 and 0.00 eV at −1. DD-RSH-CAM wasn't run in that cell, and its energies at those charges are given the same changes.", "As the Fermi level rises through the gap, the defect's charge seems to go from +1 to 0, then −3. (+1/0) lies 4.84 eV above the valence-band top and 1.11 eV below the conduction-band bottom. (0/−3) isn't settled, and came out 5.78 eV above the valence-band top and 0.17 eV below the conduction-band bottom. It takes more than one electron at once (negative U), and there the charge −1 lies 0.58 eV higher and −2 lies 0.10 eV higher.", "Counting from the valence-band top, the study from r²SCAN's energies, in HSE06's gap of 4.8 eV, has (+1/0) at 4.15 eV. That puts (+1/0) 0.65 eV below HSE06's conduction-band bottom. That study's energy at a charge of 0 isn't plain r²SCAN's, whose self-interaction tends to spread a carrier. The trapped electron's energy is taken from its orbital, as calculated in the same structure without that carrier.", "At a charge of +1, it has 1 O at 0.99 Å. At a charge of 0, with one unpaired electron and 88% of the atoms' spin on one Nb, it has 1 O at 0.98 Å. At a charge of −3, it has 2 Nb at 1.88 to 2.20 Å, 2 O at 2.07 to 2.14 Å and 1 In at 2.08 Å, and one O atom has moved 0.9 Å away from it.", "At a charge of −1 it can rearrange, but the best such structure that was found misses being stable by 0.58 eV where it comes nearest: it has 2 Nb at 1.89 to 1.92 Å and 4 O at 1.97 to 2.19 Å, and one O atom has moved 0.7 Å away from it.", "The defect's own relaxation in DD-RSH-CAM gained 0.08 eV at +1, 0.08 eV at 0, 0.06 eV at −1, 0.35 eV at −2 and 0.74 eV at −3. With self-interaction taken out, the study in r²SCAN traps an electron 0.65 eV from the conduction-band bottom, at a charge of 0. Methods can differ by half an eV or more on such a carrier, even on one structure.", "From H₂ gas at 1000 K and 1 bar, whatever else that would form, H⁺ costs −3.41 eV with the Fermi level at the valence-band top.", "At a charge of 0 the defect can capture a hole from the valence-band top, which frees 4.84 eV. The atoms then move, by 1.8 amu^½ Å in mass-weighted distance, and give 1.06 eV to phonons, so the emission peaks at 3.78 eV. Of that relaxation, 0.27 eV is the correction for the cell's size, mostly for the ions' polarisation beyond it. The motion and its forces are only those within the cell. By the forces that set off that motion, the phonons' mean energy is 86 meV, and so the Huang–Rhys factor is 12. That makes the band 0.71 eV wide at half its height in the cold, and 0.74 eV at 300 K. The two states' parabolas cross 3.4 eV up, which is the classical barrier to capture without light. Any error in DD-RSH-CAM's gap passes into these energies. Stiff modes rule the phonons' mean energy, so the Huang–Rhys factor is a lower bound. This hybrid's light wasn't checked against measurement.", "That near the conduction-band bottom, and at so high a charge, (0/−3) may not lie in the gap at all, given the error of the correction for the cell's size.", "No starting structure put a second electron into the first one's distortion, so a state with two may lie lower than any here, which would deepen its level or add one."]}, "run_times": {"this_property": ["Our DFT code, r²SCAN DFPT permittivity and Born charges with their ground state (12 atoms, 72 k-points, further k-points of its own for the field's response): 17 s on 4 vCPUs (Intel Xeon 6975P-C).", "Our DFT code, RPA@r²SCAN dielectric matrix at one q-point with its ground state (12 atoms, 4 k-points, 1,303 empty bands, 150 eV screening cutoff): 20 s on 16 vCPUs (AMD EPYC).", "Our DFT code, DD-RSH-CAM single point (12 atoms, 36 k-points): 25 s on 16 vCPUs (AMD EPYC).", "Our DFT code, DD-RSH-CAM's screened stand-in single point with band energies (12 atoms, 36 k-points, bands at 12 k-points): 74 s on 16 vCPUs (AMD EPYC).", "Our DFT code, r²SCAN single point (12 atoms, 72 k-points): 4 s on 4 vCPUs (AMD EPYC 9R45).", "Our DFT code, HSE06 single point with band energies (12 atoms, 36 k-points, bands at 12 k-points): 70 s on 16 vCPUs (AMD EPYC).", "Our DFT code, r²SCAN single point with band energies (12 atoms, 128 k-points, bands at 4 k-points): 10 s on 4 vCPUs (AMD EPYC).", "Our DFT code, r²SCAN DFPT Γ-point phonons, permittivity and Born charges with their ground state (12 atoms, 72 k-points, further k-points of its own for the field's response): 79 s on 4 vCPUs (Intel Xeon Platinum 8375C).", "pydefect, finite-size charge corrections, 41 runs: 2 to 4 s each on 4 vCPUs, summing to 1.8 min.", "Its runs, timed or not, include those on the perfect crystal, and the semilocal search for the defect's structures."]}}